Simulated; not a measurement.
{"material": "amorphous SiO₂/largely crystalline HfO₂ with an oxide layer of 75% Lu and 25% Ho", "family": "dipole layers between amorphous silica and largely crystalline hafnia", "design": {"dopant": "Ho", "codopant": "Lu", "share": 75}, "added_cations_1e14_per_cm2": {"Ho": 1.81, "Lu": 5.44}, "method": "Learned potentials made this structure. NEP89 quenched the two films, and PET-MAD relaxed them, and then, with every mass set to 25 u, melted the middle of the stack at 5000 K, held it at 3200 K for 4.5 ps, cooled it to 1400 K in 9 ps and then to 100 K, and relaxed it. r²SCAN in our DFT code at 500 eV (PAW, Γ point, dipole correction) then relaxed it for up to 12 steps, towards 0.12 eV/Å. Atoms tagged 0 stayed where the potentials put them, and those tagged 2 moved as one body. The undoped stacks' and crystalline oxides' values were calculated beforehand in our DFT code, with the same PAW files. A threshold shift is the vacuum step of a blank, which is the same stack with a layer of HfO₂, less this stack's. The learned potential is poor for open 4f shells, so it melted Y in place of Ho, and only the DFT relaxation tells the two apart. There Ho is trivalent, with its 4f electrons held in the core, so their levels are left out of the gap.", "check_against_measurements": "This method missed its check: for six elements, differences between mean shifts were 0.32 V off, where 0.25 was allowed and predicting no change gives 0.44. That supports a large change's direction, and not its size. The other quantities are unchecked. No measured shift was compared for Ho. No measured shift was compared for Lu.", "limits": "There is no silicon channel, gate metal or fixed charge, and the layer was put at the interface by hand. The potentials have no explicit long-range electrostatics. PET-MAD's energies favour large dipoles more than r²SCAN's do, so it probably exaggerates differences between layers. The slab's free faces can set its gap. The melt's height is fixed by an assumed volume for each oxide, which the added thickness mostly repeats.", "note": "This is one small glass. Its step scatters from glass to glass by 0.6 to 1.2 V, depending on the layer, so only the mean of many is a prediction. A state's shares are as our DFT code divides it among the atoms, and another division would give other shares.", "caution": "Some of these results are doubtful; see the notes after them.", "zero_of_the_shifts": "The blank only adds HfO₂ to HfO₂, which should shift nothing, yet its vacuum step lies 0.26 ± 0.05 V from that of the stack with no layer, for an unknown cause. So the zero of these shifts is unsure by about that much, and those from the blank were mostly more negative than the measured ones. This layer's mean shift is negative from the blank and positive from the stack with no layer, so the calculation doesn't show which way it moves a threshold.", "threshold_shift_of_all_cells_V": {"mean": -0.136, "standard_error": 0.077, "cells": 128, "mean_from_the_stack_with_no_layer": 0.129}, "r2SCAN": {"vacuum_step_hafnia_less_silica_eV": -1.658, "slab_gap_eV": 4.05, "highest_filled_state_shares": {"O": 0.73, "Si": 0.02, "Hf": 0.0, "Lu": 0.25, "Ho": 0.0}, "lowest_empty_state_shares": {"O": 0.39, "Si": 0.0, "Hf": 0.61, "Lu": 0.0, "Ho": 0.0}, "threshold_shift_V": -0.266, "largest_force_left_eV_per_angstrom": 0.044, "dopants": {"Ho": {"effective_coordination_number": 4.5, "oxygen_bond_angstrom": 2.221, "share_of_its_oxygens_on_Si": 0.22, "share_of_its_oxygens_on_Hf": 0.67}, "Lu": {"effective_coordination_number": 5.34, "oxygen_bond_angstrom": 2.19, "share_of_its_oxygens_on_Si": 0.48, "share_of_its_oxygens_on_Hf": 0.44}}, "Si_O_Si_bridges": 42, "oxygens_on_one_Si": 12, "O_O_bonds": 0}, "structure_from_the_learned_potentials": {"cell_angstrom": [10.5, 10.5, 29.0], "elements": "O O O O O Si O Si O O O O Si O Si O Si O Si O O O O Si O Si Si Si O Si O O O Si O Si Si O Si Si O O Si O O Si O Si O O O O O O O Si Si O O O O Si O O O O O O Si O O Si O O O O Hf O Hf Hf Hf Hf O O O O O O O Hf O O O O O O Hf O Hf Hf O O O O O O Hf O O O O Hf O Hf O O O Hf O Hf O O O O Hf O O O O O Hf Hf Hf O O Hf Hf O O Hf O Hf Hf Hf O O Lu Ho Ho O O Lu Lu O Lu O Lu O O O O O O Lu", "tags": "11101000101010011001111111101001000111111101001000110011101000000100001011211122222121222121112122121111212211212121222222112212221211111211211211111111111111111111", "positions_angstrom": [[3.3, 2.119, 9.611], [2.559, 7.771, 9.936], [5.111, 7.132, 10.122], [7.817, 4.798, 7.974], [0.386, 4.596, 12.343], [1.522, 1.25, 6.223], [5.402, 3.393, 7.717], [4.64, 0.647, 6.354], [5.94, 0.803, 15.696], [2.52, 8.545, 5.403], [4.117, 4.69, 9.751], [1.077, 5.396, 6.704], [4.164, 0.792, 9.334], [9.558, 6.74, 7.935], [8.636, 4.002, 6.818], [9.874, 0.964, 9.665], [3.794, 7.524, 10.962], [3.071, 0.876, 6.109], [10.462, 2.067, 8.577], [6.676, 9.163, 10.694], [5.235, 4.386, 12.2], [7.636, 6.844, 9.67], [3.306, 6.188, 11.853], [9.802, 5.544, 11.59], [9.279, 1.596, 12.183], [0.03, 8.41, 12.82], [5.263, 0.031, 14.451], [1.106, 8.886, 6.12], [0.468, 5.507, 18.13], [4.436, 5.568, 5.722], [0.708, 10.421, 5.66], [0.821, 3.058, 9.601], [4.964, 9.688, 5.721], [10.241, 6.297, 6.516], [1.336, 2.779, 5.618], [9.14, 7.094, 15.112], [3.942, 4.647, 11.364], [1.354, 1.372, 11.489], [5.534, 9.896, 11.59], [10.283, 0.772, 11.288], [5.078, 0.631, 10.647], [9.635, 5.226, 10.012], [2.011, 4.146, 6.25], [9.394, 8.271, 13.983], [1.316, 8.785, 7.747], [4.153, 4.334, 8.202], [2.712, 3.587, 11.584], [5.995, 3.208, 6.193], [0.04, 7.7, 5.738], [4.352, 5.691, 7.343], [10.418, 9.72, 11.863], [7.584, 6.63, 15.175], [7.597, 3.036, 6.087], [9.241, 5.176, 5.848], [2.999, 10.184, 9.308], [2.03, 2.546, 10.539], [6.603, 7.526, 10.694], [9.753, 3.099, 7.559], [8.436, 5.096, 12.301], [5.626, 4.54, 5.328], [3.855, 8.33, 7.642], [4.02, 8.399, 6.012], [4.667, 7.1, 5.276], [5.421, 1.825, 5.589], [1.115, 1.322, 7.768], [4.226, 8.863, 11.809], [2.792, 3.655, 7.603], [5.012, 0.698, 7.939], [2.661, 8.774, 8.664], [3.067, 4.83, 5.208], [6.679, 7.151, 12.223], [8.626, 5.834, 8.904], [6.047, 10.459, 13.021], [7.496, 0.552, 18.105], [2.205, 2.041, 23.791], [2.44, 3.035, 16.496], [4.046, 9.763, 19.565], [2.084, 5.87, 16.011], [7.455, 8.438, 23.364], [2.204, 5.852, 22.268], [0.455, 8.439, 23.366], [0.455, 3.188, 23.366], [7.455, 6.965, 21.976], [9.146, 0.427, 20.154], [0.454, 9.69, 21.781], [3.325, 7.984, 19.464], [0.456, 1.717, 21.976], [5.706, 7.293, 23.79], [0.455, 4.44, 21.783], [3.736, 4.623, 15.982], [9.203, 9.732, 23.737], [0.24, 2.882, 14.751], [0.244, 2.91, 17.916], [4.013, 0.795, 18.062], [9.204, 2.041, 23.79], [5.633, 3.091, 19.242], [3.956, 8.438, 23.367], [7.454, 1.716, 21.976], [5.819, 1.713, 17.527], [5.704, 5.852, 22.268], [7.66, 5.764, 18.055], [9.236, 5.639, 20.141], [5.73, 5.483, 20.186], [4.968, 8.994, 14.969], [2.204, 7.292, 23.792], [2.189, 5.544, 20.105], [5.704, 0.603, 22.265], [9.205, 7.291, 23.791], [5.696, 0.321, 20.223], [3.347, 8.048, 16.812], [3.953, 4.438, 21.785], [0.299, 9.64, 19.669], [7.454, 9.689, 21.78], [2.371, 6.847, 18.165], [3.953, 9.688, 21.782], [3.732, 0.505, 14.108], [2.202, 9.733, 23.74], [2.204, 0.603, 22.266], [0.455, 6.966, 21.977], [9.205, 0.603, 22.265], [5.704, 2.042, 23.79], [5.704, 4.484, 23.742], [7.715, 3.075, 17.724], [5.271, 5.797, 15.461], [7.454, 3.188, 23.366], [3.955, 1.716, 21.977], [9.165, 3.146, 19.939], [3.954, 6.964, 21.98], [7.452, 4.439, 21.783], [2.202, 4.483, 23.743], [7.4, 4.388, 19.595], [9.205, 5.852, 22.267], [7.304, 9.723, 19.607], [8.904, 8.476, 19.53], [7.59, 3.797, 14.504], [2.006, 1.497, 17.807], [4.046, 4.292, 19.692], [9.204, 4.481, 23.739], [2.153, 0.13, 19.93], [9.137, 1.772, 18.518], [5.705, 9.734, 23.739], [0.586, 4.169, 19.676], [9.405, 6.876, 18.455], [3.955, 3.187, 23.367], [2.928, 4.216, 14.176], [2.356, 3.03, 19.404], [2.744, 9.254, 15.151], [5.544, 7.725, 16.58], [2.209, 2.104, 14.369], [10.138, 5.804, 14.804], [5.251, 3.32, 16.5], [1.623, 5.849, 13.59], [0.554, 4.327, 16.259], [1.478, 8.203, 13.619], [6.615, 5.466, 13.361], [3.854, 5.361, 17.986], [7.004, 4.585, 16.269], [1.925, 0.476, 16.048], [5.845, 8.802, 18.579], [0.216, 0.425, 18.149], [0.743, 7.998, 18.677], [9.444, 7.624, 16.607], [10.412, 7.049, 11.896], [9.245, 3.302, 13.345]]}, "structure_after_r2SCAN": {"cell_angstrom": [10.5, 10.5, 29.0], "elements": "O O O O O Si O Si O O O O Si O Si O Si O Si O O O O Si O Si Si Si O Si O O O Si O Si Si O Si Si O O Si O O Si O Si O O O O O O O Si Si O O O O Si O O O O O O Si O O Si O O O O Hf O Hf Hf Hf Hf O O O O O O O Hf O O O O O O Hf O Hf Hf O O O O O O Hf O O O O Hf O Hf O O O Hf O Hf O O O O Hf O O O O O Hf Hf Hf O O Hf Hf O O Hf O Hf Hf Hf O O Lu Ho Ho O O Lu Lu O Lu O Lu O O O O O O Lu", "tags": "11101000101010011001111111101001000111111101001000110011101000000100001011211122222121222121112122121111212211212121222222112212221211111211211211111111111111111111", "positions_angstrom": [[3.262, 2.097, 9.6], [2.546, 7.738, 9.907], [5.099, 7.073, 10.11], [7.817, 4.798, 7.974], [0.316, 4.508, 12.306], [1.522, 1.25, 6.223], [5.402, 3.393, 7.717], [4.64, 0.647, 6.354], [5.876, 0.773, 15.59], [2.52, 8.545, 5.403], [4.088, 4.662, 9.753], [1.077, 5.396, 6.704], [4.153, 0.79, 9.324], [9.558, 6.74, 7.935], [8.636, 4.002, 6.818], [9.844, 0.944, 9.613], [3.777, 7.485, 10.93], [3.071, 0.876, 6.109], [10.462, 2.067, 8.577], [6.625, 9.146, 10.606], [5.166, 4.333, 12.2], [7.646, 6.838, 9.674], [3.264, 6.157, 11.824], [9.754, 5.458, 11.537], [9.187, 1.466, 12.122], [-0.05, 8.357, 12.728], [5.2, 0.01, 14.349], [1.106, 8.886, 6.12], [0.317, 5.42, 17.968], [4.436, 5.568, 5.722], [0.708, 10.421, 5.66], [0.798, 3.046, 9.611], [4.964, 9.688, 5.721], [10.241, 6.297, 6.516], [1.336, 2.779, 5.618], [9.036, 7.064, 15.011], [3.882, 4.609, 11.357], [1.292, 1.325, 11.477], [5.508, 9.874, 11.531], [10.226, 0.7, 11.222], [5.063, 0.643, 10.637], [9.648, 5.175, 9.956], [2.011, 4.146, 6.25], [9.306, 8.24, 13.881], [1.316, 8.785, 7.747], [4.153, 4.334, 8.202], [2.665, 3.537, 11.576], [5.995, 3.208, 6.193], [0.04, 7.7, 5.738], [4.352, 5.691, 7.343], [10.364, 9.632, 11.736], [7.485, 6.583, 15.073], [7.597, 3.036, 6.087], [9.241, 5.176, 5.848], [3.0, 10.17, 9.322], [1.994, 2.497, 10.533], [6.583, 7.514, 10.662], [9.753, 3.099, 7.559], [8.359, 5.012, 12.182], [5.626, 4.54, 5.328], [3.855, 8.33, 7.642], [4.02, 8.399, 6.012], [4.667, 7.1, 5.276], [5.421, 1.825, 5.589], [1.115, 1.322, 7.768], [4.203, 8.835, 11.761], [2.792, 3.655, 7.603], [5.012, 0.698, 7.939], [2.661, 8.774, 8.664], [3.067, 4.83, 5.208], [6.677, 7.174, 12.198], [8.626, 5.834, 8.904], [6.039, 10.421, 12.957], [7.364, 0.479, 17.956], [2.054, 1.931, 23.621], [2.325, 2.96, 16.339], [3.9, 9.672, 19.388], [1.986, 5.826, 15.898], [7.304, 8.329, 23.194], [2.052, 5.742, 22.099], [0.304, 8.33, 23.196], [0.304, 3.078, 23.196], [7.304, 6.856, 21.806], [9.002, 0.344, 19.986], [0.303, 9.58, 21.612], [3.235, 7.88, 19.288], [0.304, 1.607, 21.806], [5.555, 7.184, 23.62], [0.304, 4.33, 21.613], [3.632, 4.548, 15.85], [9.052, 9.623, 23.567], [0.123, 2.776, 14.64], [0.108, 2.829, 17.748], [3.862, 0.714, 17.883], [9.053, 1.931, 23.62], [5.475, 2.997, 19.126], [3.804, 8.328, 23.197], [7.303, 1.606, 21.806], [5.681, 1.638, 17.414], [5.553, 5.742, 22.098], [7.526, 5.712, 17.927], [9.095, 5.541, 19.986], [5.59, 5.397, 20.021], [4.889, 8.972, 14.851], [2.053, 7.182, 23.622], [2.038, 5.458, 19.942], [5.553, 0.493, 22.096], [9.054, 7.182, 23.621], [5.55, 0.22, 20.046], [3.232, 8.024, 16.666], [3.802, 4.328, 21.615], [0.152, 9.559, 19.5], [7.303, 9.579, 21.61], [2.245, 6.772, 17.996], [3.802, 9.578, 21.613], [3.682, 0.511, 14.003], [2.051, 9.624, 23.57], [2.053, 0.493, 22.097], [0.304, 6.856, 21.807], [9.054, 0.494, 22.095], [5.554, 1.933, 23.621], [5.553, 4.374, 23.572], [7.558, 3.016, 17.628], [5.156, 5.736, 15.313], [7.304, 3.078, 23.196], [3.804, 1.606, 21.807], [9.04, 3.047, 19.793], [3.803, 6.855, 21.81], [7.301, 4.329, 21.613], [2.051, 4.373, 23.573], [7.262, 4.307, 19.444], [9.054, 5.743, 22.097], [7.162, 9.634, 19.43], [8.77, 8.398, 19.377], [7.519, 3.754, 14.43], [1.859, 1.415, 17.626], [3.902, 4.209, 19.531], [9.053, 4.372, 23.57], [2.011, 0.027, 19.764], [9.0, 1.69, 18.363], [5.554, 9.624, 23.569], [0.448, 4.079, 19.509], [9.276, 6.797, 18.316], [3.804, 3.078, 23.197], [2.776, 4.168, 14.074], [2.216, 2.951, 19.23], [2.663, 9.239, 14.998], [5.403, 7.665, 16.422], [2.093, 2.069, 14.203], [10.043, 5.787, 14.704], [5.124, 3.258, 16.397], [1.526, 5.841, 13.51], [0.454, 4.252, 16.104], [1.399, 8.176, 13.517], [6.568, 5.448, 13.281], [3.725, 5.291, 17.838], [6.879, 4.527, 16.172], [1.774, 0.438, 15.852], [5.726, 8.723, 18.381], [0.078, 0.336, 17.98], [0.622, 7.896, 18.572], [9.33, 7.61, 16.499], [10.363, 6.961, 11.857], [9.138, 3.198, 13.244]]}, "notes_on_the_results": {"known_limit": "Where our DFT code holds a lanthanide's 4f shell in the core, it uses pslibrary's PAW files with an added f projector. That projector was set by agreement with VASP, so a repeat in VASP isn't wholly independent. "}, "run_times": ["melt and quench of 2 cells with the learned potential PET-MAD, 64 runs (164 atoms): 2,231 to 6,120 s each on 4 vCPUs (AMD EPYC, Intel Xeon).", "r²SCAN relaxation in our DFT code, 128 runs (164 atoms): 119 to 1,340 s each on 16 vCPUs (AMD EPYC, Intel Xeon).", "HSE06 single point in our DFT code, 4 runs (164 atoms): 562 to 1,025 s each on 16 vCPUs (AMD EPYC, Intel Xeon)."]}